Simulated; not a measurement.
{"formula": "C18H14N2O5", "space_group": "Cmc2_1", "property": "refractive index and optical absorption", "method": {"name": "r²SCAN+rVV10 by independent particles, moved to HSE06's gap, without excitons, local fields, phonons or spin–orbit coupling", "program": "dft", "known_error": "In our tests on three crystals of molecules or rare-gas atoms the refractive index was 6 to 9% too high, partly because their relaxed cells are denser than the measured ones."}, "notes": ["Local fields, which are strong in a molecule or a molecular ion, would lower the index most along its bonds, and can halve the birefringence, though they hardly changed a carbonate's.", "The onsets rest on HSE06's gap, which is too narrow in such crystals, and leave out excitons, which lower a real edge and so take back much of that error, or reverse it. In our two tests, that gap lay 0.3 and 0.4 eV above the measured edge of absorption.", "Coordinates of k are in the reciprocal axes of the conventional cell.", "The remaining notes are on the crystal's structure and ground state.", "In a crystal of molecules, the gap in r²SCAN+rVV10 was typically 35 to 45% narrower than by G₀W₀ in our tests."], "values": {"refractive_index_at_long_wavelengths": 1.86, "electronic_permittivity": 3.47, "refractive_index_at_589_nm": 1.96, "refractive_index_at_589_nm_by_polarisation": {"along a": 2.31, "along b": 1.57, "along c": 1.93}, "birefringence_at_long_wavelengths": 0.569, "birefringence_at_589_nm": 0.737, "abbe_number": 9.7, "onset_of_direct_absorption_at_1_per_μm_eV": 3.5, "onset_above_band_gap_eV": 0.03, "onset_of_direct_absorption_at_10_per_μm_eV": 3.54, "direct_absorption_at_589_nm_per_μm": 0, "efficiency_of_an_ideal_solar_cell_0.5_μm_thick_by_direct_absorption_percent": 1.3}, "structure": {"cell": {"a": 36.35, "b": 6.713, "c": 5.905}, "sites": [["C", "8b", 0.0292, 0.2225, 0], ["C", "8b", 0.0661, 0.2378, 0.0889], ["C", "8b", 0.0726, 0.3094, 0.3076], ["C", "8b", 0.0956, 0.1784, 0.9524], ["C", "8b", 0.1083, 0.3217, 0.3882], ["C", "8b", 0.1311, 0.1899, 0.0344], ["C", "8b", 0.1377, 0.2604, 0.2532], ["C", "8b", 0.1762, 0.2577, 0.3372], ["C", "8b", 0.2155, 0.3003, 0.6481], ["H", "8b", 0.0497, 0.3504, 0.4155], ["H", "8b", 0.0902, 0.1214, 0.7843], ["H", "8b", 0.1135, 0.3771, 0.5571], ["H", "8b", 0.1542, 0.144, 0.931], ["H", "8b", 0.2129, 0.347, 0.8234], ["H", "8b", 0.2248, 0.1463, 0.6398], ["H", "8b", 0.2345, 0.3954, 0.5555], ["O", "4a", 0, 0.2562, 0.1379], ["O", "8b", 0.179, 0.3154, 0.5533], ["O", "8b", 0.2022, 0.204, 0.224], ["N", "8b", 0.019, 0.1778, 0.7947]], "relaxed_in": "r²SCAN+rVV10", "starting_structure": "a measured one from the Crystallography Open Database"}, "ground_state": {"method": "r²SCAN+rVV10", "program": "dft", "energy_above_hull_meV_per_atom": 249, "magnetic_order": "none"}, "notes_on_the_results": {"notes": ["Every transition is moved up by 0.68 eV, which makes the least direct gap 3.48 eV, as in HSE06. That is also its band gap.", "The transition across r²SCAN+rVV10's least direct gap, at the zone-boundary point k = (1, 0, 0), is forbidden or nearly so: its Kane energy 2|p|²/m is under 0.01 eV. The first transition at that point whose mean Kane energy is 1 eV or more lies 0.06 eV higher. But absorption is strong just above that gap, so the transition across the least direct gap doesn't describe the edge.", "Some polarisation reaches 1 per μm at 3.50 eV, and at 4.03 eV all of them do, a spread of 0.53 eV. By axis, it is first reached at 3.50 eV along a, 3.87 eV along b and 4.03 eV along c.", "Up to 10 eV, the mean ε₂, smoothed by 0.1 eV, has 5 peaks, of which the lowest in energy and the most prominent are 8.1 at 3.7 eV, 2.5 at 5.2 eV, 4.1 at 6.1 eV and 1.9 at 8.8 eV.", "The remaining notes are on the crystal's structure and ground state.", "Its volume ends 7% smaller than in the measured structure from which it began. The calculation leaves out thermal and zero-point expansion."]}, "run_times": {"this_property": ["HSE06 single point with band energies (78 atoms, 20 k-points, bands at 4 k-points): 1.8 min on 32 vCPUs (Intel Xeon).", "r²SCAN+rVV10 single point with independent-particle optics (78 atoms, 30 k-points, 306 bands, k·p interpolation between the k-points): 2.5 min on 16 vCPUs (Intel Xeon).", "r²SCAN+rVV10 single point with independent-particle optics (78 atoms, 30 k-points, 1 k-point for the optics, 107 empty bands): 32 s on 16 vCPUs (AMD EPYC).", "Together these used 1.8 vCPU-hours."]}}